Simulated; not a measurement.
{"formula": "GeTe", "space_group": "R3m", "property": "relaxed structure and ground state", "method": {"name": "r²SCANh", "program": "dft", "in_general": "The crystal is relaxed with density functional theory in a plane-wave PAW code, using r²SCANh, a hybrid of r²SCAN with a tenth of exact exchange, with spin. DFT starts from a learned potential's guess (PET-MAD or PET-OMat) where that lies near the starting structure, and from the starting structure too where the guess goes far. A few collinear magnetic orders are tried wherever a moment survives, and the relaxation keeps the starting symmetry unless such an order lowers it. All this is at 0 K, for perfectly ordered crystals, without zero-point energy, spin–orbit coupling, a Hubbard U or long-range dispersion forces. Here r²SCAN relaxes each crystal first and searches its magnetic orders. r²SCANh then relaxes it again on a coarser k-mesh, and its energy is corrected to the usual mesh by the change that r²SCAN shows between the two. That leaves an error of about 2 meV per atom in an insulator, and up to 20 in a metal. Where both functionals give a crystal no moments and a gap of over 0.15 eV, and r²SCAN shows that the coarser mesh displaces its structure, that is corrected in the same way.", "caveats": ["Spin–orbit coupling, which is left out, may narrow this gap. In our tests on 257 tellurides, pooled over methods from PBE and r²SCAN to hybrids and G₀W₀, it took 0.2 eV off the gap in the median, and up to 0.6."]}, "structure": {"cell": {"a": 4.172, "c": 11.194}, "sites": [["Ge", "3a", 0, 0, 0], ["Te", "3a", 0, 0, 0.4609]], "relaxed_in": "r²SCANh", "starting_structure": "a calculated one from the Materials Project", "before_relaxation": {"space_group": "R3m", "cell": {"a": 4.189, "c": 11.037}, "sites": [["Ge", "3a", 0, 0, 0], ["Te", "3a", 0, 0, 0.4634]]}}, "values": {"volume_Å3_per_atom": 28.13, "density_g_per_cm3": 5.91, "formation_energy_eV_per_atom": -0.018, "band_gap_eV": 0.84, "least_direct_gap_eV": 1.21, "magnetic_order": "none"}, "notes_on_the_results": {"notes": ["Relaxed GeTe: space group R3m, 2 atoms in the primitive cell, 28.13 Å³ per atom, 5.91 g/cm³", "Neighbours: Ge has 6 Te (3 at 2.80 and 3 at 3.33 Å). Te has 6 Ge (3 at 2.80 and 3 at 3.33 Å).", "The strongest bonds, judged by their lengths, form layers, and the shortest contact between those is Ge–Te at 3.33 Å. The longer bonds between the layers would make it count as three-dimensional if all were about 0.1 Å shorter, so calling it layered says little about how firmly the layers hold.", "Formation energy: −0.018 eV per atom, from Ge (space group Fd-3m) and trigonal Te (space group P3_121).", "Magnetism: no moments.", "r²SCAN had relaxed the crystal to 27.98 Å³ per atom.", "Band gap (r²SCANh): 0.84 eV, indirect, from a point near k = (0.15, 0, 0.84) to the zone-boundary point k = (0.5, 0, 0.5). The least direct gap is 1.21 eV, at the zone-boundary point k = (0.5, 0, 0.5). Spin–orbit coupling, which is left out, may narrow this gap. In our tests on 257 tellurides, pooled over methods from PBE and r²SCAN to hybrids and G₀W₀, it took 0.2 eV off the gap in the median, and up to 0.6. On this structure r²SCAN's gap is 0.56 eV, and its least direct gap is 0.90 eV. Here k is in the reciprocal axes of the conventional cell."]}, "run_times": {"this_calculation": ["r²SCAN single point, 3 runs (2 atoms): from 3 s (196 k-points) to 4 s (784 k-points) on 4 vCPUs (AMD EPYC), summing to 11 s.", "r²SCAN relaxation, 2 runs (2 atoms): 6 s (7×7×7 k-mesh, 7 steps) and 6 s (9×9×9 k-mesh, 6 steps) on 4 vCPUs (AMD EPYC).", "r²SCANh relaxation (2 atoms, 196 k-points, 6 steps): 12 s on 16 vCPUs (AMD EPYC).", "r²SCAN single point with band energies, 4 runs (2 atoms, 432 k-points): from 3 s (bands at 48 k-points) to 11 s (bands at 248 k-points) on 4 vCPUs, summing to 21 s.", "r²SCANh single point (2 atoms, 7×7×7 k-mesh): 25 s on 16 vCPUs (Intel Xeon).", "r²SCANh single point with band energies (2 atoms, 7×7×7 k-mesh, bands at 8 k-points): 9 s on 16 vCPUs (AMD EPYC).", "Together these used 15 vCPU-minutes."]}}